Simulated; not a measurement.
{"formula": "Pt2Si", "space_group": "I4/mmm", "property": "an error bar on a formation energy", "method": {"name": "BEEF-vdW's ensemble, starting from the crystal as relaxed in r²SCAN", "program": "VASP 6.6.1", "settings": {"compare": "elements"}, "run_in": "BEEF-vdW", "as_run": ["Energies in BEEF-vdW, by VASP. Each spread is one standard deviation over its ensemble of functionals, with the structures and densities held.", "The crystal was relaxed again in BEEF-vdW, without spin, as its ground state had no moments, and its volume grew by 3.6%."], "by_quantity": ["formation energy: BEEF-vdW, with its ensemble's spread"], "in_general": "The crystal, its elements and competing phases are relaxed in BEEF-vdW, which has an ensemble of variants (Wellendorff et al., 2012). All variants are GGAs with the same dispersion, so their spread misses shared errors. Of our 124 nonmagnetic compounds, 65% had a measured enthalpy within one spread. BEEF-vdW's formation enthalpies averaged 0.18 eV per atom too shallow for insulators, 0.12 for carbides, nitrides and borides, and about right for intermetallics. VASP gives the energies, their parts, forces and stresses, and ASE makes the ensemble's members from the parts. Our own scripts step the structures to their minima, take differences between phases, and work out the members' spread and shares."}, "notes": ["Energies in BEEF-vdW, by VASP. Each spread is one standard deviation over its ensemble of functionals, with the structures and densities held.", "It wasn't set against any competing phase."], "structure": {"cell": {"a": 3.945, "c": 5.952}, "sites": [["Pt", "4d", 0, 0.5, 0.25], ["Si", "2a", 0, 0, 0]], "relaxed_in": "r²SCAN", "starting_structure": "a measured one from the Crystallography Open Database"}, "values": {"formation_energy_in_BEEF-vdW_in_eV_per_atom": -0.663, "spread_of_the_formation_energy_over_BEEF-vdW's_ensemble_in_eV_per_atom": 0.101}, "notes_on_the_results": {"notes": ["The crystal was relaxed again in BEEF-vdW, without spin, as its ground state had no moments, and its volume grew by 3.6%.", "Formation energy: −0.663 eV per atom, with a spread of 0.101, from fcc Pt (space group Fm-3m, ferromagnetic in BEEF-vdW, unlike the real metal) and Si (space group Fd-3m)."], "on_the_method": {"uncertainty_of_the_calculation": {"formation energy": "0.1 eV per atom"}}}, "run_times": {"this_calculation": ["VASP, BEEF-vdW single point (3 atoms, 5×5×5 k-mesh, light settings): 12 s on 16 vCPUs (AMD EPYC).", "The learned potential PET-OMat, finite-difference Hessian to precondition DFT's relaxation, 2 runs (3 atoms): 7 to 9 s each on 4 vCPUs (Intel Xeon).", "VASP, BEEF-vdW relaxation, 2 runs (3 atoms): 1.7 min (432 k-points, 5 steps) and 2.8 min (2,400 k-points, 4 steps) on 16 vCPUs (AMD EPYC).", "VASP, BEEF-vdW single point with its error ensemble, 3 runs: from 25 s (2 atoms, 8×8×8 k-mesh) to 44 s (3 atoms, 2,400 k-points) on 16 vCPUs, summing to 97 s.", "Together these used 1.7 vCPU-hours."]}}